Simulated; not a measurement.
{"formula": "C28H22Cl2N2", "space_group": "P-1", "property": "relaxed structure and formation energy", "method": {"name": "r²SCAN+rVV10", "program": "dft", "known_error": "On molecular and organic crystals with hydrogen in our tests, none with a Hubbard U, it put 14 formation energies 0.1 eV per atom below their measured enthalpies, and made volumes 5% too small, on average. Its competing phases and elements may have used any of our builds. Put on one zero, their energies agreed within 0.13 meV per atom in nine of ten, but about one magnetic run in fifty ended in another state."}, "notes": ["The hull is built from a list of measured and predicted phases of these elements, in the same method. Most of those were relaxed by a learned potential and then loosely by DFT, which in a few left the potential's cell as it was.", "The formation energy leaves out zero-point energy, which matters with so much hydrogen, and in our tests those of compounds rich in N–H bonds lay 0.06 to 0.19 eV per atom below their measured enthalpies.", "The cohesive energy is relative to free atoms, and not to free molecules.", "An organic compound can lie far above the hull and still keep, since its bonds change only over high barriers.", "The groups are judged by their atoms' distances, and leave out bonds to metals.", "A label such as C1 counts that element's sites, in the structure's order.", "The formation energy is relative to graphite, H₂ molecules, N₂ molecules and Cl₂ molecules.", "Our list of phases has no other structure of this formula, so none was compared."], "caution": "Some of these results are doubtful; see the notes after them.", "structure": {"cell": {"a": 4.879, "b": 8.049, "c": 13.5, "alpha": 88.99, "beta": 89.2, "gamma": 80.73}, "sites": [["C", "2i", 0.0422, 0.363, 0.163], ["C", "2i", 0.0562, 0.8849, 0.9217], ["C", "2i", 0.0453, 0.2457, 0.5801], ["C", "2i", 0.0994, 0.7698, 0.8422], ["C", "2i", 0.1331, 0.6138, 0.3884], ["C", "2i", 0.1379, 0.1433, 0.0009], ["C", "2i", 0.1886, 0.9295, 0.3186], ["C", "2i", 0.191, 0.0284, 0.9219], ["C", "2i", 0.2408, 0.3871, 0.0895], ["C", "2i", 0.2869, 0.2801, 0.0114], ["C", "2i", 0.3407, 0.633, 0.3201], ["C", "2i", 0.3712, 0.7924, 0.282], ["C", "2i", 0.3889, 0.0475, 0.8422], ["C", "2i", 0.4207, 0.1913, 0.7941], ["H", "2i", 0.0092, 0.445, 0.2263], ["H", "2i", 0.1116, 0.4895, 0.4161], ["H", "2i", 0.1553, -0.0137, 0.598], ["H", "2i", 0.1946, 0.0591, 0.2976], ["H", "2i", 0.216, 0.247, 0.5276], ["H", "2i", 0.2403, 0.7892, 0.7818], ["H", "2i", 0.2846, 0.3077, 0.8121], ["H", "2i", 0.3629, 0.4875, 0.0963], ["H", "2i", 0.4495, 0.2944, 0.9585], ["H", "2i", 0.4802, 0.5215, 0.2962], ["H", "2i", 0.4816, 0.0683, 0.1808], ["N", "2i", 0.0093, 0.0941, 0.6158], ["Cl", "2i", 0.4276, 0.7792, 0.6028]], "relaxed_in": "r²SCAN+rVV10", "before_relaxation": {"source": "a measured one from the Crystallography Open Database", "space_group": "P-1", "cell": {"a": 4.993, "b": 7.991, "c": 14.017, "alpha": 87.95, "beta": 85.51, "gamma": 81.56}, "sites": [["C", "2i", 0.0364, 0.3551, 0.1602], ["C", "2i", 0.0576, 0.8891, 0.9227], ["C", "2i", 0.0661, 0.2501, 0.5834], ["C", "2i", 0.103, 0.7765, 0.844], ["C", "2i", 0.1061, 0.6101, 0.3852], ["C", "2i", 0.1405, 0.1423, 0.0013], ["C", "2i", 0.1849, 0.9262, 0.3199], ["C", "2i", 0.1945, 0.0308, 0.9236], ["C", "2i", 0.2368, 0.3835, 0.0867], ["C", "2i", 0.287, 0.2804, 0.0105], ["C", "2i", 0.3203, 0.6298, 0.3193], ["C", "2i", 0.3614, 0.7897, 0.2836], ["C", "2i", 0.4023, 0.053, 0.8448], ["C", "2i", 0.4223, 0.1909, 0.7917], ["H", "2i", 0.0007, 0.4275, 0.2116], ["H", "2i", 0.0791, 0.5028, 0.4082], ["H", "2i", 0.1282, 0.0104, 0.5959], ["H", "2i", 0.2093, 0.0355, 0.2998], ["H", "2i", 0.2128, 0.2613, 0.5397], ["H", "2i", 0.2318, 0.7945, 0.7945], ["H", "2i", 0.2885, 0.2835, 0.8028], ["H", "2i", 0.3346, 0.4732, 0.0906], ["H", "2i", 0.4204, 0.3004, 0.9631], ["H", "2i", 0.4386, 0.535, 0.2985], ["H", "2i", 0.467, 0.0402, 0.1687], ["N", "2i", 0.0204, 0.0977, 0.6165], ["Cl", "2i", 0.3985, 0.7728, 0.5981]]}}, "values": {"formation_energy_eV_per_atom": -0.036, "energy_above_hull_meV_per_atom": 204, "cohesive_energy_eV_per_atom": 5.21, "band_gap_eV": 1.43, "gap_is_direct": false, "least_direct_gap_eV": 1.67, "density_g_per_cm3": 1.45, "volume_Å3_per_atom": 9.69, "magnetic_order": "none", "covalent_groups_of_non_metals_per_formula_unit": {"C28H22N2": 1}, "dimensions_of_bonding": 0, "is_polar": false, "nearest_neighbours_Å": {"H–N": 1.06, "C–H": 1.08, "C–C": 1.35, "H–Cl": 1.96}, "neighbours": {"C1, C4, C5, C9, C10, C11, C13 and C14": "1 H at 1.08 to 1.09 Å and 2 C at 1.35 to 1.46 Å (C–C–C 119 to 127°)", "C2, C6, C8 and C12": "3 C at 1.40 to 1.46 Å", "C3 and C7": "1 H at 1.08 to 1.09 Å, 1 N at 1.33 to 1.34 Å and 1 C at 1.38 to 1.40 Å (N–C–C 119 to 120°)", "H1, H2, H4, H5, H6, H7, H8, H9, H10 and H11": "1 C at 1.08 to 1.09 Å", "H3": "1 N at 1.06 Å, facing 1 Cl at 1.96 Å (N–H···Cl 165°)", "N": "1 H at 1.06 Å and 2 C at 1.33 and 1.34 Å (C–N–C 124°)", "Cl": "1 H at 1.96 Å"}, "lowest_mixture_of_other_formulas": [{"formula": "C", "share_of_atoms": 0.454}, {"formula": "CH4", "space_group": "I-43m", "share_of_atoms": 0.324, "formation_energy_eV_per_atom": -0.258, "structure_is_from": "the Materials Project"}, {"formula": "NH4Cl", "space_group": "P-43m", "share_of_atoms": 0.222, "formation_energy_eV_per_atom": -0.706, "structure_is_from": "the Materials Project"}], "energy_above_that_mixture_meV_per_atom": 204}, "measured": ["Measured at 291 K: a = 4.993 Å, b = 7.991 Å, c = 14.017 Å, α = 87.95°, β = 85.51° and γ = 81.56° (Chem.Commun., 2013; COD 7109153). The relaxed volume is 5.1% smaller. In the measured cell, the relaxed fractional coordinates put every atom but H within 0.18 Å of its measured place, and every H within 0.31 Å. A measured place of H is often rough, above all where it was found with X-rays, which hardly see H and put it too near the atom that it is bonded to."], "notes_on_the_results": {"notes": ["DFT reaches this structure both by itself and after a learned potential has taken the relaxation's first steps. No distortion of lower symmetry was looked for, except any that an order of spins or orbitals brings, so the crystal may be unstable against one.", "Its volume ends 5% smaller than in the measured structure from which it began. The calculation leaves out thermal and zero-point expansion.", "The strongest bonds, judged by their lengths, form separate C₂₈H₂₂N₂ groups and single Cl atoms, and the shortest contact between those is H–Cl at 1.96 Å. Between atoms other than H it is N–Cl at 2.99 Å.", "No moments survive from a start with parallel spins.", "The band gap is indirect, from the zone-boundary point k = (0.5, 0.5, 0.5) to Γ. The least direct gap lies at the zone-boundary point k = (0.5, 0, 0). Here k is in the reciprocal axes of the conventional cell.", "In our tests on crystals of molecules, so narrow a gap in r²SCAN+rVV10 was typically 25 to 40% narrower than HSE06's, which may itself be too narrow."]}, "run_times": {"relaxation_and_ground_state": ["The learned potential PET-MAD, first guess at the structure, which DFT may not use (54 atoms): 56 s on 4 vCPUs (AMD EPYC).", "r²SCAN+rVV10 single point, 2 runs (54 atoms, spin-polarised): 12 s (18 k-points) and 17 s (20 k-points) on 16 vCPUs (AMD EPYC).", "r²SCAN+rVV10 relaxation, 5 runs (54 atoms): from 6 s (12 k-points, 2 steps) to 31 s (18 k-points, 16 steps) on 16 vCPUs (AMD EPYC), summing to 87 s.", "r²SCAN+rVV10 single point with band energies, 3 runs (54 atoms, 24 k-points): from 11 s (bands at 15 k-points) to 19 s (bands at 76 k-points) on 16 vCPUs (AMD EPYC), summing to 44 s.", "Together these used 46 vCPU-minutes."]}}